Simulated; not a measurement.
{"formula": "LaScPt2", "space_group": "Amm2", "property": "Bader charges", "method": {"name": "r²SCAN, with Bader's analysis of the density", "program": "our DFT code", "known_error": "In our tests on over 100 crystals, our DFT code's and VASP's mean charges of an element differed by 0.01 e in the median, and by about 0.3 e at most, in perchlorates, where our DFT code's match a calculation with all the electrons."}, "notes": ["A Bader charge is not an oxidation state: in a salt it's usually smaller, and in an alloy it also counts how the atoms share the space.", "Our own script averages the atoms' charges, and gives any maximum of the density on a bond between two like atoms of a non-metal or metalloid to those atoms.", "Electrons between the atoms, as in an electride, count as an atom's unless the density has a maximum there.", "The values leave out spin–orbit coupling."], "structure": {"cell": {"a": 4.492, "b": 3.726, "c": 10.512}, "sites": [["La", "2a", 0, 0, 0], ["Sc", "2b", 0.5, 0, 0.2754], ["Pt", "2a", 0, 0, 0.7324], ["Pt", "2b", 0.5, 0, 0.558]], "relaxed_in": "r²SCAN", "starting_structure": "a calculated one from the Alexandria database"}, "values": {"mean_charges_e": {"La": 1.49, "Sc": 1.66, "Pt": -1.58}, "mean_basin_volumes_Å3": {"La": 20.0, "Sc": 11.9, "Pt": 28.0}}, "ground_state": {"method": "r²SCAN", "program": "our DFT code", "energy_above_hull_meV_per_atom": 101, "magnetic_order": "none"}, "run_times": {"this_property": ["Our DFT code, r²SCAN single point with Bader charges (4 atoms, 2,700 k-points): 67 s on 4 vCPUs (Intel Xeon)."]}}